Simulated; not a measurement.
{"formula": "CaLaMnNbO6", "space_group": "Pc", "property": "magnetic ground state among collinear orders", "method": {"name": "r²SCAN+U (U = 1.7 eV on Mn)", "program": "dft", "known_error": "On oxides and halides with a U in our tests, it told rightly whether a magnet has a net moment or is an antiferromagnet in 158 of 184, missed measured ordered moments by 0.3 μB on average, and gave an order to 10 of 11 that really have none. Its competing phases and elements may have used one too. Put on one zero, their energies agreed within 0.13 meV per atom in nine of ten, but about one magnetic run in fifty ended in another state."}, "notes": ["The moments are spins alone, and a site's is that within a sphere whose radius is about 0.4 of its atom's shortest bond.", "In our tests on oxides of divalent Mn or Ni, the gap in r²SCAN with a U was mostly too narrow, by up to 1.8 eV."], "caution": "Some of these results are doubtful; see the notes after them.", "values": {"magnetic_order": "antiferromagnetic", "kind_of_order_is_decided_in_this_method": true, "net_moment_μB_per_formula_unit": 0.0, "site_moments_μB": {"Mn": [4.19, -4.19]}, "list_of_orders": [{"order": "the ground state's order (spins opposed in none of the Mn–Mn pairs at 5.58 Å, half at 5.66 Å and all at 5.76 Å)", "energy_meV_per_magnetic_atom": -7.1}, {"order": "spins opposed in all of the Mn–Mn pairs at 5.58 Å, half at 5.66 Å and none at 5.76 Å", "energy_meV_per_magnetic_atom": -6.5}, {"order": "spins opposed in all of the Mn–Mn pairs at 5.58 Å, half at 5.66 Å and all at 5.76 Å", "energy_meV_per_magnetic_atom": -5.5}, {"order": "spins opposed in none of the Mn–Mn pairs at 5.58 Å, all at 5.66 Å and none at 5.76 Å", "energy_meV_per_magnetic_atom": -4.4}, {"order": "parallel spins", "energy_meV_per_magnetic_atom": 0}]}, "structure": {"cell": {"a": 5.579, "b": 5.761, "c": 9.724, "beta": 124.86}, "sites": [["Ca", "2a", 0, 0.1952, 0], ["La", "2a", 0.4706, 0.2987, 0.4962], ["Mn", "2a", 0.2329, 0.2492, 0.7487], ["Nb", "2a", 0.7317, 0.2468, 0.2466], ["O", "2a", 0.0685, 0.0539, 0.2978], ["O", "2a", 0.3947, 0.4363, 0.1996], ["O", "2a", 0.4872, 0.0363, 0.693], ["O", "2a", 0.5999, 0.2833, 0.0102], ["O", "2a", 0.8762, 0.21, 0.4873], ["O", "2a", 0.9758, 0.4663, 0.8058]], "relaxed_in": "r²SCAN+U (U = 1.7 eV on Mn)", "starting_structure": "a calculated one from the Materials Project"}, "ground_state": {"method": "r²SCAN+U", "program": "dft", "energy_above_hull_meV_per_atom": 0}, "notes_on_the_results": {"notes": ["By their coarse meshes of k-points, the list's energies can be several meV off.", "Spins are parallel out to 5.58 Å, and opposed in half of the Mn–Mn pairs at 5.66 Å and in all at 5.76 Å. The spins form alternating (011) layers, 4.7 Å apart.", "This is the lowest state found from 12 collinear starts. The list's distances and energies, per Mn, are from rougher runs with fewer k-points, on the structure relaxed from parallel spins. With the full k-points, and relaxed only where that promised a gain, this state lies 7.0 meV per Mn below parallel spins. Relaxing this order promised next to no gain, so its structure is the one to which the parallel start relaxed. The list leaves out further states, from −3.4 up."]}}